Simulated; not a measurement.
{"formula": "MoO3", "space_group": "Pna2_1", "property": "point defect", "of": {"defect": "W on Mo's site"}, "method": {"name": "r²SCAN supercell at one k-point, searched from several starting structures in PBEsol, relaxed in VASP, given its energies by single points in our DFT code, corrected for its size, and set against HSE06's band edges", "program": "VASP 6.6.1 for the supercells' structures, with our DFT code for their energies, our DFT code for the band edges and the permittivity, and pydefect 0.10.1 for the correction", "known_error": "Twenty-nine levels of Ti to Cu, nearly all in tetrahedral semiconductors, were 0.2 eV from measured ones on average, but both in gaps of over 3.5 eV were 0.8 too high; formation energies were 0.5 eV off for Schottky and Frenkel pairs, nearly all in halides, and a like calculation of neutral oxygen vacancies was 0.8 eV off; those tests had no 4d or 5d guest. All those tests but the oxygen vacancies' had VASP's energies for the supercells, and not our DFT code's. The cells weren't relaxed again in our DFT code, which would usually change the energies only slightly."}, "notes": ["Charges from +4 to −2 were calculated, in a supercell of 64 atoms whose images lie 10.6 Å apart. There, at one mean-value k-point, away from Γ, VASP relaxed 21 defect structures with PBEsol, and then, with r²SCAN, the best at each charge that the defect held. A relaxation stops, often at its first step in the second functional, once it is predicted to gain under 4 meV more in the first or 8 meV in the second, and that gain is counted. One that runs out of steps may have up to 50 meV left. The size correction (after Kumagai and Oba) uses a static permittivity of 10 to 125 by axis.", "Where W has a partly filled d or f shell, its levels are less sure, since r²SCAN misplaces such a shell.", "Spin–orbit coupling is left out, though it is strong in the 5d shell of W, so any level or spin that involves that shell is less sure.", "The remaining notes are on the crystal's structure and ground state.", "The gap in r²SCAN is typically 20 to 30% too narrow, by our tests."], "caution": "Some of these results are doubtful; see the notes after them.", "values": {"host_band_gap_eV": 3.08, "stable_charges": null, "transition_levels": [{"charges": "+3/+2", "above_valence_band_eV": null, "below_conduction_band_eV": null}, {"charges": "+2/0", "above_valence_band_eV": null, "below_conduction_band_eV": null}], "formation_energy_with_fermi_level_at_valence_band_top_eV": {"+3": null, "+2": null, "0": 0.07}, "formation_energy_with_fermi_level_in_mid_gap_eV": 0.07, "growth_for_these_energies": {"favours_the_defect": "most", "chemical_potentials_from_elements_at_0_K_eV": {"W": -5.57, "Mo": -4.6}, "in_equilibrium_with": ["solid WO₃ from the Materials Project"]}, "unpaired_electrons": {"+3": null, "+2": 0, "0": 0}}, "structure": {"cell": {"a": 5.587, "b": 5.423, "c": 7.163}, "sites": [["Mo", "4a", 0.0834, 0.006, 0], ["O", "4a", 0.0083, 0.9309, 0.2479], ["O", "4a", 0.1987, 0.2867, 0.4594], ["O", "4a", 0.2488, 0.271, 0.0362]], "relaxed_in": "r²SCAN", "starting_structure": "a calculated one from the Materials Project"}, "ground_state": {"method": "r²SCAN", "program": "our DFT code", "energy_above_hull_meV_per_atom": 0, "magnetic_order": "none"}, "notes_on_the_results": {"notes": ["Aligned by the mean electrostatic potential, HSE06's valence-band top lies 0.65 eV below r²SCAN's, and its conduction-band bottom 0.24 eV above r²SCAN's, whose gap is 2.19 eV with the supercell's settings. Unless it is said below, a deep level stays put while those edges move, so its depth changes by that edge's shift.", "The formation energies and levels are from single points in our DFT code with r²SCAN, at the same k-point, on the structures that VASP relaxed: the perfect cell's and the defect's at charges of +4, +3, +2, +1 and 0, and also as the trapped hole distorts it. The elements' energies are our DFT code's too, as the chemical potentials are. The structures, the spins and the orbitals that decide which states count are VASP's. So are r²SCAN's own gap and band edges above.", "At a charge of 0, it has 4 O at 1.76 to 1.91 Å, where Mo had 4 O at 1.73 to 1.91 Å. At a charge of +3, with one unpaired electron and 90% of the atoms' spin on two O, it has 5 O at 1.78 to 2.08 Å, where Mo had 4 O at 1.73 to 1.91 Å (of which 1 O is now 2.17 Å away), and lies 0.8 Å off the site, and one O atom has moved 1.1 Å off its site, and two O have formed a bond of 1.34 Å.", "These further numbers aren't settled. A state at a charge of +4 isn't counted, since this method can't put a further, loosely held hole on the same footing as the trapped first one. The distortion that traps the hole costs 0.71 eV, so that its light would peak at 2.00 eV.", "The closed shell at a charge of +2 came out unstable beside a stable open one, from whose structure it wasn't started. So a lower form or spin of it may have been missed, and its energy and levels aren't settled.", "These numbers aren't settled, and are only for information. With the Fermi level at the valence-band top, the formation energy came out at −1.46 eV at a charge of +2.", "With the Fermi level at the valence-band top, the formation energy is −0.31 eV at a charge of +1. By these runs that charge is never stable.", "O₂ is taken as no richer than at 1000 K and 1 bar, and all else is at 0 K. With the Fermi level near enough to the valence-band top its energy is below zero, so it would form until it had pushed the Fermi level back.", "Its structure at a charge of +2 isn't described here, and may differ by bonds that are broken or made. An electron that might trap itself beside it wasn't sought. Only the nearest neighbours are listed, so longer bonds may be left out. In such a compound of Mo, HSE06's gap may be too wide as well as too narrow, and the levels' depths err with it. The edges' error also passes into the formation energies of charged states, and of those with a shallow or localised carrier.", "With two or more holes, this defect may have a lower structure than the search found, since the atoms around it can then bond or move in more ways than were tried. So the values that this is likeliest to change aren't given, and the others are for the structures that were found.", "The remaining notes are on the crystal's structure and ground state.", "The crystal's relaxation began in space group Pc with 16 atoms in the primitive cell, and ended within 0.03 Å of the higher symmetry of space group Pna2_1."]}, "run_times": {"this_property": ["Our DFT code, r²SCAN single point (16 atoms, 48 k-points): 7 s on 4 vCPUs (AMD EPYC).", "Our DFT code, HSE06 single point with band energies (16 atoms, 54 k-points, bands at 3 k-points): 83 s on 16 vCPUs (AMD EPYC).", "Our DFT code, r²SCAN single point with band energies (16 atoms, 96 k-points, bands at 4 k-points): 16 s on 4 vCPUs (AMD EPYC).", "Our DFT code, r²SCAN DFPT Γ-point phonons, permittivity and Born charges with their ground state (16 atoms, 72 k-points, further k-points of its own for the field's response): 53 s on 16 vCPUs (AMD EPYC).", "Our DFT code, r²SCAN DFPT Γ-point phonons with their ground state (16 atoms, 280 k-points): 2.0 min on 16 vCPUs (AMD EPYC).", "pydefect, finite-size charge corrections, 30 runs: 2 to 9 s each on 4 vCPUs (AMD EPYC), summing to 98 s.", "Our DFT code, r²SCAN single point, 7 runs (64 atoms, 1 k-point): from 14 s to 56 s (charged cell) on 4 vCPUs (Intel Xeon), summing to 3.4 min.", "Our DFT code, r²SCAN single point with band energies (16 atoms, 96 k-points, bands at 14 k-points): 21 s on 4 vCPUs (Intel Xeon).", "Its runs, timed or not, include those on the perfect crystal, and any on an element, but not those behind its hull of competing phases."]}}